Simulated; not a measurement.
{"material": "amorphous SiO₂/largely crystalline HfO₂ with an oxide layer of 75% Al and 25% Ho", "family": "dipole layers between amorphous silica and largely crystalline hafnia", "design": {"dopant": "Al", "codopant": "Ho", "share": 25}, "added_cations_1e14_per_cm2": {"Al": 5.44, "Ho": 1.81}, "method": "Learned potentials made this structure. NEP89 quenched the two films, and PET-MAD relaxed them, and then, with every mass set to 25 u, melted the middle of the stack at 5000 K, held it at 3200 K for 4.5 ps, cooled it to 1400 K in 9 ps and then to 100 K, and relaxed it. r²SCAN in our DFT code at 500 eV (PAW, Γ point, dipole correction) then relaxed it for up to 12 steps, towards 0.12 eV/Å. Atoms tagged 0 stayed where the potentials put them, and those tagged 2 moved as one body. The undoped stacks' and crystalline oxides' values were calculated beforehand in our DFT code, with the same PAW files. A threshold shift is the vacuum step of a blank, which is the same stack with a layer of HfO₂, less this stack's. The learned potential is poor for open 4f shells, so it melted Y in place of Ho, and only the DFT relaxation tells the two apart. There Ho is trivalent, with its 4f electrons held in the core, so their levels are left out of the gap.", "check_against_measurements": "This method missed its check: for six elements, differences between mean shifts were 0.32 V off, where 0.25 was allowed and predicting no change gives 0.44. That supports a large change's direction, and not its size. The other quantities are unchecked. Measured with Al alone, in other stacks: +40 mV for each 10¹⁴/cm² (Suarez-Segovia et al., IEEE Electron Device Letters), and +0.12 V for 0.56 nm of its oxide (Zheng et al., IEEE Transactions on Electron Devices, 2022). No measured shift was compared for Ho.", "limits": "There is no silicon channel, gate metal or fixed charge, and the layer was put at the interface by hand. The potentials have no explicit long-range electrostatics. PET-MAD's energies favour large dipoles more than r²SCAN's do, so it probably exaggerates differences between layers. The slab's free faces can set its gap. The melt's height is fixed by an assumed volume for each oxide, which the added thickness mostly repeats.", "note": "This is one small glass. Its step scatters from glass to glass by 0.6 to 1.2 V, depending on the layer, so only the mean of many is a prediction. A state's shares are as our DFT code divides it among the atoms, and another division would give other shares.", "caution": "Some of these results are doubtful; see the notes after them.", "zero_of_the_shifts": "The blank only adds HfO₂ to HfO₂, which should shift nothing, yet its vacuum step lies 0.26 ± 0.05 V from that of the stack with no layer, for an unknown cause. So the zero of these shifts is unsure by about that much, and those from the blank were mostly more negative than the measured ones.", "threshold_shift_of_all_cells_V": {"mean": 0.084, "standard_error": 0.072, "cells": 127, "mean_from_the_stack_with_no_layer": 0.348}, "r2SCAN": {"vacuum_step_hafnia_less_silica_eV": -2.192, "slab_gap_eV": 3.895, "highest_filled_state_shares": {"O": 0.96, "Si": 0.03, "Hf": 0.0, "Al": 0.0, "Ho": 0.0}, "lowest_empty_state_shares": {"O": 0.38, "Si": 0.0, "Hf": 0.61, "Al": 0.0, "Ho": 0.0}, "threshold_shift_V": 0.826, "largest_force_left_eV_per_angstrom": 0.315, "dopants": {"Al": {"effective_coordination_number": 4.13, "oxygen_bond_angstrom": 1.789, "share_of_its_oxygens_on_Si": 0.42, "share_of_its_oxygens_on_Hf": 0.47}, "Ho": {"effective_coordination_number": 6.36, "oxygen_bond_angstrom": 2.34, "share_of_its_oxygens_on_Si": 0.33, "share_of_its_oxygens_on_Hf": 0.58}}, "Si_O_Si_bridges": 41, "oxygens_on_one_Si": 14, "O_O_bonds": 0}, "structure_from_the_learned_potentials": {"cell_angstrom": [10.5, 10.5, 29.0], "elements": "O O O O O Si Si O Si Si Si Si O O O O O O Si O O O Si O Si Si O Si Si O O O O O O Si O O O O Si O O O O Si Si Si O O O Si Si Si O O O O O O O Si O O O Si O O Si Si O O Hf O O O Hf Hf O O O O Hf O O Hf O O Hf O Hf O O O Hf O O O O O Hf Hf O O O O O O O Hf O O O O O O O Hf Hf Hf Hf O O O O O Hf O O Hf Hf O O Hf Hf O O Hf Hf O Hf Hf O O O Al Ho Al Al O Al Ho O O O Al Al O O O O O O O", "tags": "00011101110100101100001110110011101000110001010010101100001001111000111112211211212111211122221112222112222221121112112221112222221211211211122111111111111111111111", "positions_angstrom": [[0.65, 7.372, 8.843], [7.923, 1.244, 9.071], [8.606, 9.774, 6.058], [5.214, 3.362, 14.811], [3.427, 0.908, 11.157], [7.754, 6.644, 10.202], [7.054, 9.508, 6.501], [6.4, 6.746, 11.072], [8.324, 2.806, 9.489], [6.126, 6.264, 12.607], [3.577, 5.791, 7.433], [10.298, 0.014, 11.856], [9.646, 9.429, 8.366], [1.666, 3.479, 5.506], [8.852, 7.815, 10.374], [0.365, 2.667, 7.604], [0.771, 5.149, 10.537], [7.213, 7.177, 13.463], [6.63, 6.561, 7.236], [2.725, 1.775, 7.128], [2.504, 6.864, 6.834], [7.392, 6.573, 8.681], [3.637, 3.261, 14.769], [0.869, 1.218, 11.55], [7.531, 1.802, 12.076], [6.426, 0.661, 8.809], [5.617, 0.234, 10.11], [9.83, 4.651, 11.088], [10.016, 9.482, 6.798], [9.395, 3.806, 5.734], [9.72, 3.156, 10.304], [8.524, 5.262, 10.375], [4.869, 9.583, 12.57], [0.58, 0.2, 6.615], [7.89, 2.517, 13.548], [1.262, 1.297, 7.618], [8.175, 3.65, 8.047], [7.003, 2.709, 5.807], [7.34, 2.839, 10.831], [2.32, 3.051, 10.112], [0.353, 3.848, 6.458], [1.536, 0.612, 9.046], [5.041, 6.431, 7.525], [5.141, 1.134, 17.974], [3.737, 4.37, 6.688], [10.399, 7.951, 19.071], [5.783, 1.675, 6.116], [3.136, 2.977, 6.122], [9.632, 5.163, 12.623], [4.432, 2.27, 5.389], [6.015, 1.298, 12.367], [7.929, 3.869, 6.46], [2.296, 4.703, 10.211], [2.059, 1.452, 10.456], [6.676, 9.743, 8.074], [6.801, 7.912, 6.331], [5.627, 1.62, 7.751], [6.175, 0.134, 5.675], [1.901, 5.729, 17.73], [0.434, 5.36, 7.074], [0.163, 8.031, 6.381], [10.114, 8.459, 9.567], [0.198, 9.419, 10.706], [4.616, 6.601, 13.173], [0.068, 9.671, 13.207], [0.928, 6.899, 7.287], [2.892, 5.455, 8.865], [7.207, 5.324, 6.349], [4.916, 0.334, 11.58], [3.124, 5.882, 12.988], [3.143, 5.286, 11.47], [2.002, 6.988, 13.348], [3.5, 2.467, 18.187], [1.587, 0.087, 21.598], [10.332, 8.193, 23.608], [3.412, 3.901, 19.683], [8.595, 4.856, 19.579], [3.334, 1.504, 22.081], [4.281, 9.408, 15.749], [5.091, 6.617, 17.969], [6.836, 0.134, 23.552], [7.255, 8.214, 16.207], [10.332, 6.752, 22.084], [9.858, 1.265, 15.713], [1.337, 9.144, 15.347], [10.184, 1.893, 17.593], [5.083, 7.867, 21.794], [3.257, 6.453, 19.92], [3.201, 7.377, 18.218], [1.327, 8.28, 18.378], [5.084, 9.34, 23.183], [8.595, 5.339, 21.598], [3.334, 0.135, 23.554], [8.581, 7.865, 21.796], [1.526, 10.353, 19.327], [6.742, 9.153, 19.135], [7.674, 10.449, 14.834], [6.83, 8.193, 23.611], [5.083, 2.618, 21.791], [6.835, 5.383, 23.553], [5.084, 4.09, 23.181], [1.544, 4.777, 19.617], [6.847, 3.813, 19.759], [10.337, 5.384, 23.558], [3.334, 5.385, 23.556], [3.335, 8.195, 23.608], [8.595, 0.087, 21.598], [1.586, 5.337, 21.599], [10.336, 0.133, 23.556], [2.739, 0.021, 15.603], [10.322, 4.025, 20.069], [8.584, 2.616, 21.796], [3.249, 1.169, 19.884], [10.351, 6.499, 19.787], [9.045, 8.292, 18.229], [1.583, 7.865, 21.797], [8.231, 0.864, 17.809], [5.207, 5.056, 19.468], [3.332, 6.755, 22.083], [6.831, 6.754, 22.084], [1.584, 9.34, 23.183], [2.999, 3.542, 16.299], [6.891, 1.144, 19.952], [10.355, 1.218, 19.855], [5.089, 0.091, 21.598], [10.336, 2.943, 23.605], [8.584, 9.339, 23.183], [6.832, 2.944, 23.607], [1.587, 2.616, 21.794], [1.586, 4.089, 23.183], [8.688, 10.288, 19.437], [3.336, 2.943, 23.608], [10.372, 9.135, 20.179], [5.16, 10.356, 19.511], [6.833, 1.506, 22.082], [2.341, 0.777, 17.453], [9.831, 7.442, 14.547], [8.587, 4.089, 23.182], [7.073, 7.438, 17.941], [6.897, 6.382, 19.922], [6.836, 2.397, 18.196], [10.335, 1.502, 22.081], [5.085, 5.34, 21.597], [7.5, 2.878, 16.067], [3.568, 9.158, 19.094], [6.818, 3.85, 14.312], [6.01, 9.04, 14.386], [8.245, 1.571, 15.042], [8.647, 4.376, 16.489], [2.97, 4.531, 13.95], [0.831, 8.18, 13.908], [9.344, 9.368, 15.856], [6.472, 4.739, 12.843], [10.476, 10.377, 17.896], [8.042, 5.056, 14.979], [8.77, 6.207, 13.826], [1.483, 4.304, 16.748], [8.204, 5.696, 17.695], [3.112, 1.719, 14.555], [8.76, 3.31, 18.142], [10.371, 3.997, 16.264], [5.197, 3.666, 17.932], [1.411, 3.146, 18.194], [8.766, 0.695, 11.893]]}, "structure_after_r2SCAN": {"cell_angstrom": [10.5, 10.5, 29.0], "elements": "O O O O O Si Si O Si Si Si Si O O O O O O Si O O O Si O Si Si O Si Si O O O O O O Si O O O O Si O O O O Si Si Si O O O Si Si Si O O O O O O O Si O O O Si O O Si Si O O Hf O O O Hf Hf O O O O Hf O O Hf O O Hf O Hf O O O Hf O O O O O Hf Hf O O O O O O O Hf O O O O O O O Hf Hf Hf Hf O O O O O Hf O O Hf Hf O O Hf Hf O O Hf Hf O Hf Hf O O O Al Ho Al Al O Al Ho O O O Al Al O O O O O O O", "tags": "00011101110100101100001110110011101000110001010010101100001001111000111112211211212111211122221112222112222221121112112221112222221211211211122111111111111111111111", "positions_angstrom": [[0.65, 7.372, 8.843], [7.923, 1.244, 9.071], [8.606, 9.774, 6.058], [5.561, 3.255, 14.534], [3.466, 0.873, 11.163], [7.815, 6.675, 10.172], [7.054, 9.508, 6.501], [6.452, 6.804, 11.026], [8.339, 2.804, 9.451], [6.279, 6.259, 12.541], [3.577, 5.791, 7.433], [10.35, -0.023, 11.798], [9.646, 9.429, 8.366], [1.666, 3.479, 5.506], [8.882, 7.863, 10.377], [0.365, 2.667, 7.604], [0.859, 5.104, 10.502], [7.374, 7.203, 13.372], [6.63, 6.561, 7.236], [2.725, 1.775, 7.128], [2.504, 6.864, 6.834], [7.392, 6.573, 8.681], [3.999, 3.095, 14.477], [0.923, 1.189, 11.557], [7.619, 1.764, 11.946], [6.426, 0.661, 8.809], [5.645, 0.196, 10.139], [9.903, 4.641, 11.024], [10.016, 9.482, 6.798], [9.395, 3.806, 5.734], [9.734, 3.144, 10.276], [8.61, 5.308, 10.342], [4.853, 9.67, 12.763], [0.58, 0.2, 6.615], [8.141, 2.523, 13.322], [1.262, 1.297, 7.618], [8.175, 3.65, 8.047], [7.003, 2.709, 5.807], [7.331, 2.848, 10.761], [2.381, 3.002, 10.088], [0.353, 3.848, 6.458], [1.536, 0.612, 9.046], [5.041, 6.431, 7.525], [5.634, 1.067, 17.559], [3.737, 4.37, 6.688], [10.955, 7.919, 18.63], [5.783, 1.675, 6.116], [3.136, 2.977, 6.122], [9.77, 5.156, 12.553], [4.432, 2.27, 5.389], [6.13, 1.258, 12.343], [7.929, 3.869, 6.46], [2.367, 4.646, 10.173], [2.101, 1.417, 10.443], [6.676, 9.743, 8.074], [6.801, 7.912, 6.331], [5.627, 1.62, 7.751], [6.175, 0.134, 5.675], [2.484, 5.724, 17.227], [0.434, 5.36, 7.074], [0.163, 8.031, 6.381], [10.148, 8.466, 9.55], [0.317, 9.38, 10.681], [4.772, 6.521, 13.125], [0.06, 9.603, 13.151], [0.928, 6.899, 7.287], [2.892, 5.455, 8.865], [7.207, 5.324, 6.349], [4.956, 0.33, 11.627], [3.308, 5.784, 12.876], [3.309, 5.201, 11.371], [2.167, 6.876, 13.206], [3.979, 2.42, 17.824], [2.127, 0.043, 21.171], [10.871, 8.148, 23.181], [3.894, 3.856, 19.305], [9.12, 4.776, 19.198], [3.874, 1.46, 21.654], [4.471, 8.832, 15.883], [5.665, 6.554, 17.545], [7.376, 0.09, 23.126], [7.681, 8.253, 15.937], [10.872, 6.708, 21.658], [10.218, 1.262, 15.339], [1.689, 9.141, 15.002], [10.703, 1.858, 17.208], [5.623, 7.823, 21.367], [3.831, 6.439, 19.417], [3.803, 7.457, 17.603], [1.88, 8.253, 17.933], [5.624, 9.296, 22.756], [9.134, 5.295, 21.172], [3.873, 0.091, 23.127], [9.12, 7.821, 21.37], [2.06, 10.281, 18.924], [7.272, 9.098, 18.785], [7.906, 10.475, 14.618], [7.37, 8.149, 23.184], [5.623, 2.574, 21.364], [7.375, 5.339, 23.126], [5.624, 4.046, 22.755], [2.083, 4.817, 19.163], [7.339, 3.789, 19.352], [10.876, 5.34, 23.131], [3.874, 5.341, 23.129], [3.874, 8.151, 23.182], [9.134, 0.043, 21.172], [2.126, 5.293, 21.172], [10.876, 0.089, 23.129], [3.202, -0.205, 15.29], [10.875, 4.025, 19.671], [9.124, 2.572, 21.369], [3.775, 1.11, 19.486], [10.924, 6.48, 19.36], [9.572, 8.26, 17.837], [2.123, 7.821, 21.371], [8.707, 0.793, 17.411], [5.65, 5.05, 19.044], [3.872, 6.711, 21.656], [7.371, 6.71, 21.658], [2.124, 9.296, 22.757], [3.427, 3.365, 15.998], [7.4, 1.1, 19.553], [10.884, 1.176, 19.437], [5.628, 0.047, 21.171], [10.875, 2.899, 23.178], [9.124, 9.295, 22.756], [7.372, 2.9, 23.18], [2.126, 2.572, 21.367], [2.126, 4.045, 22.756], [9.214, 10.229, 19.024], [3.876, 2.899, 23.181], [10.927, 9.085, 19.762], [5.676, 10.294, 19.106], [7.373, 1.462, 21.656], [2.816, 0.682, 17.055], [10.079, 7.408, 14.42], [9.127, 4.045, 22.756], [7.607, 7.368, 17.637], [7.422, 6.346, 19.54], [7.304, 2.357, 17.84], [10.875, 1.458, 21.655], [5.625, 5.296, 21.17], [7.888, 2.872, 15.787], [4.082, 9.105, 18.758], [7.14, 3.845, 14.148], [6.345, 8.974, 14.346], [8.582, 1.562, 14.768], [9.135, 4.336, 16.184], [3.203, 4.399, 13.798], [1.027, 8.115, 13.695], [9.683, 9.439, 15.557], [6.727, 4.765, 12.721], [10.953, 10.334, 17.489], [8.293, 5.079, 14.831], [8.965, 6.246, 13.703], [1.964, 4.286, 16.323], [8.801, 5.678, 17.369], [3.541, 1.534, 14.265], [9.272, 3.232, 17.773], [10.84, 3.974, 15.866], [5.657, 3.615, 17.558], [1.88, 3.137, 17.807], [8.816, 0.624, 11.734]]}, "notes_on_the_results": {"known_limit": "Where our DFT code holds a lanthanide's 4f shell in the core, it uses pslibrary's PAW files with an added f projector. That projector was set by agreement with VASP, so a repeat in VASP isn't wholly independent. "}, "run_times": ["melt and quench of 2 cells with the learned potential PET-MAD, 64 runs (164 atoms): 3,241 to 6,886 s each on 4 vCPUs (AMD EPYC, Intel Xeon).", "r²SCAN relaxation in our DFT code, 128 runs (164 atoms): 120 to 968 s each on 16 vCPUs (AMD EPYC, Intel Xeon).", "HSE06 single point in our DFT code, 4 runs (164 atoms): 566 to 756 s each on 16 vCPUs (AMD EPYC, Intel Xeon)."]}